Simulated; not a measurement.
{"formula": "FrCoTiOF5", "space_group": "Imma", "property": "effective masses", "method": {"name": "r²SCAN+U without spin–orbit coupling or phonons, as the bare bands' conductivity masses, averaged over each edge's carriers at 300 K", "program": "The DFT code and BoltzTraP2 26.3.1"}, "notes": ["A carrier's mass is the harmonic mean over directions.", "The distance to the next band is the least at one k-point, among the states within 0.1 eV of the edge.", "The moments are held in their order, which a real crystal may have lost at 300 K. Another order, even of nearly the same energy, can halve or double a heavy mass.", "Values are capped at 50 mₑ. A heavier mass is only rough, and the interpolation's noise can make it far too light.", "These masses can depend strongly on the U, and with the same U two codes differed by a quarter in one of our tests. Real carriers in such a crystal may hop as small polarons, which are left out.", "The remaining notes are on the crystal's structure and ground state.", "Nearly all the compounds of Fr from which the hull is built are copies of like elements' compounds, so a missing competing phase is likelier than usual.", "In our tests on five chlorides and bromides, the gap in r²SCAN with a U was up to 1.5 eV too narrow. We have tested no fluoride, whose gap may be several eV too narrow.", "r²SCAN+U can choose the wrong magnetic order, or give one to a crystal that really has none."], "caution": "Some of these results are doubtful; see the notes after them.", "values": {"electron_mass_mₑ": 2.0, "electron_masses_by_direction_mₑ": {"along a": 0.68, "along c": 44, "along b": "over 50"}, "electron_density_of_states_mass_mₑ": 7.9, "effective_density_of_conduction_states_at_300_K_per_cm3": 5.6e+20, "distance_to_the_next_conduction_band_of_its_spin_eV": 0.0, "hole_mass_mₑ": 36, "hole_masses_by_direction_mₑ": {"along b": 12, "along c": "over 50", "along a": "over 50"}, "hole_density_of_states_mass_mₑ": 23, "effective_density_of_valence_states_at_300_K_per_cm3": 2.7e+21, "distance_to_the_next_valence_band_of_its_spin_eV": 0.0}, "structure": {"cell": {"a": 7.257, "b": 7.466, "c": 10.472}, "sites": [["Fr", "4e", 0, 0.25, 0.6155], ["Co", "4a", 0, 0, 0], ["Ti", "4c", 0.25, 0.25, 0.25], ["O", "4e", 0, 0.25, 0.2889], ["F", "4e", 0, 0.25, 0.9291], ["F", "16j", 0.2107, 0.0659, 0.1224]], "relaxed_in": "r²SCAN+U (U = 2.3 eV on Co and 1.4 eV on Ti)", "starting_structure": "a guess, made by putting other elements into another crystal's structure, with its cell estimated from like compounds, by learned potentials and a fit to DFT's volumes"}, "ground_state": {"method": "r²SCAN+U", "program": "dft", "energy_above_hull_meV_per_atom": 17, "magnetic_order": "antiferromagnetic"}, "notes_on_the_results": {"notes": ["Electrons: 0.68 mₑ along a, 43.6 along c and 190 along b, with a harmonic mean of 2.01. Their density-of-states mass, with all bands and valleys, is 7.91 mₑ. At the edge's own wavevector, the next band of its spin lies 0.04 eV higher. Among the states within 0.1 eV of the edge, that vertical distance falls to zero.", "Holes: 12.5 mₑ along b, 720 along c and 970 along a, with a harmonic mean of 36.3. Their density-of-states mass, with all bands and valleys, is 22.8 mₑ. At the edge's own wavevector, the next band of its spin lies 0.01 eV lower. Among the states within 0.1 eV of the edge, that vertical distance falls to zero.", "The magnetic cell is twice as large as the crystal's primitive cell. That folds the bands, so the next band can be the same one, brought from another wavevector."], "on_the_method": {"known_error": "We have no test on magnets or on bands as narrow as its holes', whose masses depend strongly on the functional and the U, and whose real carriers often hop as small polarons."}}, "run_times": {"this_property": ["r²SCAN+U single point with band energies, 5 runs (36 atoms, 72 k-points, spin-polarised): from 69 s (bands at 26 k-points) to 8.3 min (bands at 320 k-points) on 16 vCPUs (Intel Xeon), summing to 30 min.", "BoltzTraP2, band interpolation and Boltzmann transport (36 atoms, 24 bands, 392 irreducible k-points): 5 s on 4 vCPUs (AMD EPYC).", "Together these used 8.1 vCPU-hours."]}}